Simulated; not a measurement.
{"formula": "MnRu3Al2", "space_group": "Cmmm", "property": "magnetic ground state among collinear orders", "method": {"name": "r²SCAN", "program": "dft", "known_error": "On metals of V to Ni other than oxides and halides in our tests, it told rightly whether a magnet has a net moment or is an antiferromagnet in 82 of 96, made strong magnets' net moments 14% too large on average, and gave moments to 13 of 22 that have no magnetic order. Its competing phases and elements may have used any of our builds. Put on one zero, their energies agreed within 0.13 meV per atom in nine of ten, but about one magnetic run in fifty ended in another state."}, "notes": ["The moments are spins alone, and a site's is that within a sphere whose radius is about 0.4 of its atom's shortest bond.", "A label such as Ru1 counts that element's sites, in the structure's order.", "The polarisation is averaged over about 0.1 eV.", "Moments that are too large can reverse the polarisation's sign, as they do in iron.", "In our tests r²SCAN made most magnetic metals' net moments too large, a few by over half. A weak moment can be several times too large, and even a large one may not be real."], "caution": "Some of these results are doubtful; see the notes after them.", "structure": {"cell": {"a": 4.214, "b": 12.619, "c": 2.992}, "sites": [["Mn", "2a", 0, 0, 0], ["Ru", "2c", 0.5, 0, 0.5], ["Ru", "4j", 0, 0.1658, 0.5], ["Al", "4i", 0, 0.3357, 0]], "relaxed_in": "r²SCAN", "starting_structure": "a calculated one from the Alexandria database"}, "values": {"magnetic_order": "ferromagnetic", "kind_of_order_is_decided_in_this_method": false, "net_moment_μB_per_formula_unit": 2.45, "magnetisation_T": 0.36, "site_moments_μB": {"Mn": 3.2, "Ru1": -0.21, "Ru2": -0.26}, "spin_polarisation_at_fermi_level_percent": 21, "list_of_orders": [{"order": "parallel spins", "energy_meV_per_magnetic_atom": 0}, {"order": "spins opposed in none of the Mn–Mn pairs at 2.99 Å, none at 4.21 Å and all at 6.65 Å", "energy_meV_per_magnetic_atom": 7.5}, {"order": "spins opposed in all of the Mn–Mn pairs at 2.99 Å, all at 4.21 Å and half at 6.65 Å", "energy_meV_per_magnetic_atom": 9.0}, {"order": "spins opposed in half of the Mn–Mn pairs at 2.99 Å, all at 4.21 Å and half at 6.65 Å", "energy_meV_per_magnetic_atom": 34}]}, "ground_state": {"method": "r²SCAN", "program": "dft", "energy_above_hull_meV_per_atom": 20}, "notes_on_the_results": {"notes": ["By their coarse meshes of k-points, the list's energies can be several meV off.", "The magnetic order is undecided, since the lowest states are too close to rank with confidence. One of them has opposed spins and no net moment, and the values are for another. The opposed moments on Ru are too small to count in the order's name, and over 0.5 μB they would make it ferrimagnetic.", "This is the lowest state found from eight collinear starts. The list's distances and energies, per Mn, are from rougher runs with fewer k-points, on the structure relaxed from parallel spins. With the two compared states relaxed and with the full k-points, the best other state (spins opposed in all of the pairs at 2.99 Å, all at 4.21 Å and half at 6.65 Å) lies 3.6 meV per Mn higher. The list leaves out further states, from +70 up."]}}